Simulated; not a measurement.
{"step": "Rh(Me-amd)(CO)2* → Rh(CH3NC(CH3)NCH2)(CO)2* + H*", "covered_by": "C2H5*, 8 in the cell, or 5.1 a nm²", "abbreviations": {"Me-amd": "N,N'-dimethylacetamidinate, C4H9N2"}, "face": "Rh(111)", "about": "Part of a network of reactions for the thermal atomic layer deposition of Rh on itself. The slab was cut from the crystal at rev-vdW-DF2's lattice (a = 3.811 Å), and is 6.6 Å thick, with its lowest 50% of atoms held. In rev-vdW-DF2's tests of this slab with Cl, CO and an adatom, a finer k-mesh than the energies' moved an energy of adsorption by up to 0.01 eV (0.6%), a wider cell (where the site was the same) by 0.04 eV (2.1%), and more held layers by 0.06 eV (3.0%), where the percentages are of those energies' mean size. The clean slab has no moment in rev-vdW-DF2, but r²SCAN+rVV10 has a magnetic state that is 3 meV an atom lower, which isn't used.", "method": "Plane-wave PAW DFT in our DFT code. rev-vdW-DF2 made the structures and vibrations, from starts that learned potentials proposed, and r²SCAN+rVV10, optB88-vdW and RPBE are single points on those structures. optB88-vdW is close kin to rev-vdW-DF2, so their agreement shows little. RPBE has no dispersion, so it binds large fragments too weakly, to the slab and to each other. A star marks what is adsorbed. Energies are electronic, with no zero-point energy unless they say so. PET-MAD ran with D3 dispersion. The slab is Rh100, with its lowest 50 atoms held, in a cell of 1.57 nm² by 27.5 Å, with a dipole correction. Its k-mesh is 2×2 shifted for structures and 3×3 for energies, which are extrapolated from a Gaussian smearing of 0.2 eV. Each energy had a search for lower electronic states. rev-vdW-DF2's also tested for a magnet, and the other methods have spin only where it found one. In a bond or a structure the slab's atoms are marked (s) and the layer's (l), and z is from the slab's highest atom under the layer alone. Atoms count as bonded within 1.22 times the sum of their covalent radii plus 0.1 Å, and hollows of different stacking aren't told apart. Wavenumbers are with the slab held still, so by the reduced mass the stretch of a bond to one of its atoms is too low, by up to about half where that atom is much the lighter. The layer is held still too, so the stretch of a heavy atom's bond to one of its light atoms can be several times too low. The layer's copies are spectators, and whatever the equation names is added to them. Every structure has that same count, which stay whole on the slab but are arranged anew, and its energy is taken against the layer alone, as its own search arranged it, which needn't be the lowest way. What is added can squeeze the spectators into the rest of a small cell, which can cost more than on a wide face at this coverage. Only a metal atom that is added, bare or in a complex, may bond to spectators, and not if one of its ligands is their like. Any other bond to one counts as another species, and so as another step. Whether such a layer would form, or last at a process's temperature, isn't tested here. Each reactant and product is at its lowest found, in a cell of its own with the whole layer. But Rh(Me-amd)(CO)2* was sought by landing the free molecule, so a lower form may lie behind a barrier. A path may pass through such a form, and the values still count from the given one.", "the_layer_alone_in_rev-vdW-DF2": {"copies_by_their_bonds": {"C to 1 Rh": 6, "C to 2 Rh; H to 1 Rh": 2}}, "search": "The learned potential PET-MAD began 18 scans and 40 guesses with the bonds half made, tried tops in 112 further arrangements of the spectators, and refined the lowest. DFT tried 3 of its lowest paths, and a lower one may exist. Moves between sites, of the spectators too, are taken to be faster than the step.", "known_errors": ["Against 15 barriers of small molecules on Ru, Rh, Ir and NiAl, derived from measurements (three are those of functionals that match molecular beams, one of them RPBE), the mean absolute error was 0.41 eV (46% of the mean size) in rev-vdW-DF2, 0.50 (55%) in r²SCAN+rVV10, 0.35 (39%) in optB88-vdW and 0.16 (18%) in RPBE. On average rev-vdW-DF2 put the 7 from the gas 0.56 eV (77%) too low, the 5 splittings on the surface 0.29 eV (31%) too low and the 3 recombinations 0.28 eV (22%) too high. In rev-vdW-DF2, 29 differences between them of over 0.2 eV (0.87 on average) were 58% off, and 86% had the right sign. So rev-vdW-DF2 missed our pass mark (0.2 eV and 25%, with differences under 50% off and 85% right in sign). RPBE met it. Trends between faces are barely tested. No measured case had a halogen, a precursor or a large ligand, or was on Mo or a silicide.", "In all 26 whole reactions that were checked against tabulated enthalpies (of metal halides, carbonyls and RuO₄), all four methods put the way from the gaseous precursor to the film too far uphill, by a mean 1.6 to 1.9 eV a molecule (47% to 57% of the mean size). Their spread doesn't show this error, and how it's shared among the steps is unknown.", "That check is of clean faces. Among spectators only two values were checked, water's binding among O on Ru and CO's barrier to burning among O on Rh (with 0.44 of a layer, against the measured 0.5), and the mean absolute error was 0.18 eV (20% of the mean size) in rev-vdW-DF2, 0.33 (37%) in r²SCAN+rVV10, 0.18 (21%) in optB88-vdW and 0.27 (30%) in RPBE. These are too few for a pass.", "A lower arrangement may exist. A fragment that is no step's reactant has seldom had such a start.", "Of 161 random states and tops on covered faces, a search twice as long from another seed found one lower by over 0.1 eV for 29 (18%), by 1.12 eV at most, and only a higher one for 25. It found one for 1 of the 2 that had none.", "In 14 random cases with no spin in the narrower cells, VASP's r²SCAN+rVV10 gave the saddles' heights over their two ends within 0.008 eV of this program's on average (1.0% of their mean size), and 0.04 eV at worst."], "outcome": "The top is a saddle that was converged on DFT's forces, with a negative curvature along its mode. DFT relaxations from its two sides gave the structures before and after it. Those could stop at 0.05 eV/Å, so either may be a shelf and no true minimum.", "top_above_the_reactants_eV": {"covered": {"rev-vdW-DF2": 1.07, "r²SCAN+rVV10": 1.05, "optB88-vdW": 1.21, "RPBE": 1.48, "range": "0.43 eV, 36% of their mean size (0.16 eV without RPBE)"}, "clean": {"rev-vdW-DF2": 0.7, "r²SCAN+rVV10": 0.82, "optB88-vdW": 0.71, "RPBE": 0.42}}, "top_above_the_free_molecule_eV": {"covered": {"rev-vdW-DF2": -0.53, "r²SCAN+rVV10": -1.18, "optB88-vdW": -0.36, "RPBE": 3.26, "range": "4.44 eV, 333% of their mean size (0.82 eV without RPBE)", "signs": "differ, but only by RPBE's"}, "clean": {"rev-vdW-DF2": -2.86, "r²SCAN+rVV10": -3.4, "optB88-vdW": -2.8, "RPBE": -0.56}}, "rise_of_the_top_from_the_clean_face_eV": {"rev-vdW-DF2": 2.33, "r²SCAN+rVV10": 2.22, "optB88-vdW": 2.44, "RPBE": 3.81, "range": "1.59 eV, 59% of their mean size (0.22 eV without RPBE)", "signs": "agree"}, "rates": {"about": "By transition-state theory, at kT/h over the highest in free energy of the top and the two sides, with no tunnelling, diffusion or count of equivalent paths. Where two fragments meet, a constant is per site, and is to be multiplied by both coverages. The adsorbate's atoms vibrate harmonically on a rigid slab, with imaginary modes and those under 50 cm⁻¹ raised to that, which understates the entropy of what is loosely bound. They leave out the layer's own vibrations and the entropy of its arrangements. The products apart have no energy here, so no rise to them is counted.", "°C": [200, 300, 400], "forward": {"rev-vdW-DF2_zero_point_change_to_the_top_eV": -0.18, "rev-vdW-DF2_prefactor_over_the_top_at_300_°C_per_s": "2.2e+12", "log10_rate_constant_per_s": {"rev-vdW-DF2": [2.8, 4.5, 5.8], "r²SCAN+rVV10": [3.1, 4.8, 6.0], "optB88-vdW": [1.3, 3.3, 4.7], "RPBE": [-1.5, 0.9, 2.7], "range": [4.6, 3.9, 3.3], "range_without_RPBE": [1.8, 1.5, 1.3]}}, "from_the_gas": {"about": "Of an ideal gas that is trapped at every collision, and then either leaves or takes this step, on 15 sites a nm². It assumes a free way to where the path begins, which may be a ready hole in the layer, so the real chance may be orders of magnitude lower.", "collisions_per_site_and_s_at_10_Pa": [5200.0, 4700.0, 4300.0], "log10_chance_per_collision_if_the_way_in_is_free": {"rev-vdW-DF2": [-1.8, -2.9, -3.7], "r²SCAN+rVV10": [0.0, 0.0, 0.0], "optB88-vdW": [-3.5, -4.3, -4.9], "RPBE": [-42.1, -36.2, -32.0], "range": [42.1, 36.2, 32.0], "range_without_RPBE": [3.5, 4.3, 4.9]}}}, "in_rev-vdW-DF2": {"apart": {"Rh(Me-amd)(CO)2*": "Rh to 3 Rh; C to 3 Rh; C to 1 Rh"}, "along_the_path": {"before": {"eV_against_the_top_on_the_structures_mesh": -1.08, "parting_C13–H16_Å": 1.1, "bonded": "Rh to 3 Rh; C to 3 Rh; C to 1 Rh"}, "top": {"eV_against_the_top_on_the_structures_mesh": 0.0, "parting_C13–H16_Å": 1.54, "bonded": "Rh to 3 Rh; C to 1 Rh (×2); H to 1 Rh; C to 3 Rh"}, "after": {"eV_against_the_top_on_the_structures_mesh": -0.4, "parting_C13–H16_Å": 2.22, "bonded": "Rh to 3 Rh; C to 1 Rh (×2); H to 3 Rh; C to 3 Rh"}}, "at_the_top": {"bonds_to_the_slab_Å": {"Rh1–Rh(s)": [2.69, 2.7, 2.87], "C13–Rh(s)": [2.32], "H16–Rh(s)": [1.72], "C17–Rh(s)": [2.0, 2.03, 2.03], "C19–Rh(s)": [1.92]}, "own_bonds_Å": {"Rh1–N6": 2.11, "C2–N6": 1.45, "Rh1–C7": 2.47, "N6–C7": 1.34, "C7–C8": 1.49, "Rh1–N12": 1.99, "C7–N12": 1.35, "N12–C13": 1.4, "Rh1–O18": 2.15, "C17–O18": 1.26, "Rh1–C19": 1.99, "C19–O20": 1.19}, "bader_charge_e": -0.51, "bader_charges_e": {"Rh1": 0.65, "C2": 0.36, "N6": -1.07, "C7": 0.99, "C8": 0.01, "N12": -1.1, "C13": 0.28, "C17": 0.51, "O18": -1.08, "C19": 0.8, "O20": -1.12}, "work_function_eV": {"the_layer_alone": 4.28, "with_it": 3.83}, "wavenumbers_cm-1": "926i 64 78 85 102 110 118 123 136 146 188 217 234 254 259 297 323 357 376 389 401 412 423 463 476 486 498 542 562 595 635 807 929 999 1042 1064 1078 1122 1161 1216 1344 1370 1382 1395 1403 1416 1432 1444 1455 1488 1541 1742 2893 2941 2943 3010 3018 3019 3041 3085", "to_the_nearest_spectators_Å": ["H14–H(l) 2.01", "O18–H(l) 2.22", "O20–H(l) 2.25"], "structure_Å": "Rh1 0.00 0.00 2.14; C2 -1.62 0.84 4.90; H3 -2.59 0.60 5.37; H4 -1.64 1.90 4.60; H5 -0.82 0.70 5.66; N6 -1.40 0.04 3.72; C7 -1.37 -1.30 3.74; C8 -1.75 -2.16 4.90; H9 -0.88 -2.30 5.57; H10 -2.56 -1.70 5.48; H11 -2.08 -3.16 4.57; N12 -0.84 -1.74 2.58; C13 -0.48 -3.05 2.24; H14 -0.97 -3.80 2.87; H15 0.60 -3.23 2.23; H16 -1.29 -3.73 1.12; C17 1.22 2.16 1.11; O18 1.03 1.88 2.32; C19 1.69 -1.02 1.86; O20 2.32 -1.46 2.78; Rh(s) -1.44 -0.90 -0.17; Rh(s) 1.30 -0.95 -0.01; Rh(s) -0.16 1.39 -0.17; Rh(s) -0.12 -3.25 -0.05; Rh(s) 2.64 1.40 -0.12; Rh(s) 1.23 3.76 -0.09; H(l) -0.41 -5.66 3.37; H(l) -0.89 2.98 2.39; H(l) 4.53 -1.25 2.42"}}, "notes": ["In RPBE the reactant lies above the free molecule at this structure, so barriers and rates from that state mean little there."], "doubts": ["The barrier to getting through the layer from the gas has no estimate here, and may be what limits this step."], "notes_on_the_results": {"doubts": ["Rh(Me-amd)(CO)2* has a ligand that touches its Rh only by another atom than the usual C, which is 2.69 Å away.", "Rh(Me-amd)(CO)2* on the clean face has a ligand that touches its Rh only by another atom than the usual C, which is 2.60 Å away."]}, "run_times": ["a search for a fragment's layers with the learned potential PET-MAD (212 atoms): 8,177 s on 16 vCPUs (AMD EPYC).", "anneals by molecular dynamics, and relaxations with a learned potential, and not DFT (156 atoms): 129 s on one shared H100.", "relaxations with a learned potential, and not DFT (156 atoms): 2 s on one shared H100.", "rev-vdW-DF2 relaxation of a slab in our DFT code, 4 runs (156 atoms): 274 to 561 s each on 16 vCPUs (AMD EPYC).", "rev-vdW-DF2 single point on a slab in our DFT code, with a search for lower electronic states, 2 runs (156 atoms): 95 to 1,201 s each on 16 vCPUs (AMD EPYC).", "a search for a fragment's poses with the learned potential PET-MAD (120 atoms): 2,304 s on 16 vCPUs (AMD EPYC).", "a search for a step's saddles with the learned potential PET-MAD, 2 runs (120 to 176 atoms): 1,268 to 3,465 s each on 16 vCPUs (AMD EPYC).", "a search for a fragment's poses among spectators with the learned potential PET-MAD (176 atoms): 2,685 s on 16 vCPUs (AMD EPYC).", "rev-vdW-DF2 search for a saddle and its ends in our DFT code, with the learned potential PET-MAD choosing the steps (176 atoms): 2,776 s on 16 vCPUs (AMD EPYC).", "a run of our DFT code that needed more memory, 2 runs (156 to 176 atoms): 750 to 1,095 s each on 16 vCPUs (AMD EPYC, Intel Xeon).", "rev-vdW-DF2 single point on a slab in our DFT code, with a search for lower electronic states, 2 runs (156 to 176 atoms): 793 to 807 s each on 32 vCPUs (Intel Xeon).", "r²SCAN+rVV10 single point on a slab in our DFT code, with a search for lower electronic states, 2 runs (156 to 176 atoms): 503 to 522 s each on 16 vCPUs (AMD EPYC).", "optB88-vdW single point on a slab in our DFT code, with a search for lower electronic states, 2 runs (156 to 176 atoms): 146 to 221 s each on 16 vCPUs (AMD EPYC, Intel Xeon).", "RPBE single point on a slab in our DFT code, with a search for lower electronic states, 2 runs (156 to 176 atoms): 116 to 162 s each on 16 vCPUs (AMD EPYC, Intel Xeon).", "rev-vdW-DF2 force constants of an adsorbate by finite differences in our DFT code, 4 runs (176 atoms): 1,213 to 1,965 s each on 16 vCPUs (AMD EPYC, Intel Xeon)."]}